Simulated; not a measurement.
{"formula": "CaNpBr6", "space_group": "C2/m", "property": "refractive index and optical absorption", "method": {"name": "r²SCAN+rVV10 by independent particles, moved to HSE06's gap, without excitons, local fields, phonons or spin–orbit coupling", "program": "dft", "known_error": "We have no test on magnets, and in our tests on 54 other crystals with direct gaps over 1.2 eV, it missed the refractive index measured below the gap by 3% on average."}, "notes": ["In a magnet one shift for all transitions is crude, and those within an ion's own shell, which colour many such crystals, are missing. Local fields would lower the index and the absorption most for light polarised perpendicular to its layers. In our tests on four layered semiconductors, that index less the one within the layers was 0.2 to 0.6 too high, so a large birefringence may be half the real one, and a small one many times too small or of the wrong sign. With Np, spin–orbit coupling could lower the edge by anything from almost nothing to about 1.2 eV, and no value from this spectrum is corrected for that. If p, d or f levels of Np form a band edge, spin–orbit coupling mixes them, which can brighten a weak or forbidden transition, though not one that parity forbids, and can shrink the spread between polarisations. r²SCAN+rVV10 misplaces the f levels of Np, so the transitions from or to them are unreliable.", "Spin–orbit coupling, which is left out, splits a partly filled f shell, and may change the gap and this spectrum markedly.", "The onsets share the error of HSE06's gap. We have no test on such magnets, and in our tests on four magnetic dioxides of actinides HSE06 missed the measured gap by 0.3 eV on average.", "The remaining notes are on the crystal's structure and ground state.", "A partly filled 5f shell has several states in r²SCAN, and a calculation can end in one that is up to 0.1 eV per atom above the lowest, with another gap and another ranking of the magnetic orders.", "The ground state's moments on neptunium are the spins alone, without the orbital moments that spin–orbit coupling brings. The real moments on neptunium, and their order, may be quite different, or they may vanish.", "r²SCAN puts the filled 5f levels of neptunium too high and the empty ones too low, so the real gap may be much wider than r²SCAN's, as it was by 1.5 to 2 eV in our tests of three dioxides.", "r²SCAN+rVV10 can choose the wrong magnetic order, or give one to a crystal that really has none."], "structure": {"cell": {"a": 7.005, "b": 11.664, "c": 6.975, "beta": 107.25}, "sites": [["Ca", "2a", 0, 0, 0], ["Np", "2d", 0, 0.5, 0.5], ["Br", "4i", 0.2497, 0, 0.7376], ["Br", "8j", 0.2364, 0.3353, 0.7455]], "relaxed_in": "r²SCAN+rVV10", "starting_structure": "a calculated one from the Alexandria database"}, "values": {"refractive_index_at_long_wavelengths": 1.88, "electronic_permittivity": 3.55, "refractive_index_at_589_nm": 1.94, "refractive_index_at_589_nm_by_polarisation": {"along b": 1.91, "nearly perpendicular to the bc plane": 1.96, "at 8° from c": 1.96}, "birefringence_at_long_wavelengths": 0.038, "birefringence_at_589_nm": 0.044, "abbe_number": 19, "onset_of_direct_absorption_at_1_per_μm_eV": 3.42, "onset_above_band_gap_eV": 0.48, "onset_of_direct_absorption_at_10_per_μm_eV": 3.53, "direct_absorption_at_589_nm_per_μm": 0, "efficiency_of_an_ideal_solar_cell_0.5_μm_thick_by_direct_absorption_percent": 2.6}, "ground_state": {"method": "r²SCAN+rVV10", "program": "dft", "energy_above_hull_meV_per_atom": 1, "magnetic_order": "antiferromagnetic"}, "notes_on_the_results": {"notes": ["Every transition is moved up by 1.39 eV, which makes the least direct gap 3.00 eV, as in HSE06. The band gap in HSE06 is 2.94 eV, and without phonons nothing is absorbed between the two.", "The transition across r²SCAN+rVV10's least direct gap is forbidden or nearly so: its Kane energy 2|p|²/m is under 0.01 eV. The first transition at that point whose mean Kane energy is 1 eV or more lies 3.05 eV higher.", "Direct absorption that is under 1 per μm, but can still matter in a thick piece, begins at the least direct gap of 3.00 eV.", "Some polarisation reaches 1 per μm at 3.08 eV, and at 3.47 eV all of them do, a spread of 0.38 eV. The first polarisation lies at 34° from b and the last at 36° from c, 57° apart. In between, the strongest absorption falls back to 0.61 per μm, at 3.37 eV.", "Up to 10 eV, the mean ε₂, smoothed by 0.1 eV, has peaks of 1.1 at 3.6 eV, 1.4 at 4.6 eV, 3.8 at 6.1 eV and 4.0 at 7.3 eV.", "Sunlight (AM1.5G) offers 2.2 mA/cm² above the band gap of 2.94 eV, of which a film 500 nm thick on a mirror, with no reflection at its front, absorbs 1.1 by direct transitions. With only the radiative loss of a perfect absorber with that gap, a film's efficiency would be 2.6%."]}, "run_times": {"this_property": ["HSE06 single point with band energies, 2 runs (16 atoms, 12 k-points, bands at 6 k-points, spin-polarised): 8.8 to 11 min each on 16 vCPUs (Intel Xeon).", "PBEsol+U single point, 2 runs (16 atoms, 8 k-points, spin-polarised): 14 s to 2.6 min each on 4 vCPUs (Intel Xeon).", "PBEsol+U search for the lowest filling of the orbitals (16 atoms, 8 k-points, spin-polarised, light settings): 3.5 min on 4 vCPUs (Intel Xeon).", "r²SCAN+rVV10 single point with independent-particle optics, 2 runs (16 atoms, 90 k-points, spin-polarised): 7.2 min (1 k-point for the optics, 66 empty bands) and 31 min (128 empty bands, k·p interpolation between the k-points) on 16 vCPUs (Intel Xeon).", "Together these used 16 vCPU-hours."]}}